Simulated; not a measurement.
{"series": "AlN with 2 B on cation sites and 2 X on cation sites, in a cell of 48 formula units, stress-free", "what_changes": "the element X", "about": "These values are gathered from the members' own records, and the series may have further members that aren't given here. A pair of members is compared in the methods that have both. The methods disagree on it if two put it in opposite orders, each by more than any stated margin, and it's otherwise too close to tell if one is within that margin. Signs are counted likewise. A percentage is null where the mean size is within the margin. Agreement between methods doesn't show that they're right.", "quantities": [{"quantity": "the rock salt phase's energy over the wurtzite phase's, in meV per formula unit", "methods_and_checks": ["DFT, from structures that the learned potential PET-MAD proposed. Each semilocal functional has its own relaxations, and any other method is a single point on those of r²SCAN+rVV10. Rock salt's cations are always quasi-random. The nearest checks against measurements follow, for r²SCAN+rVV10. The dopant's share past which rock salt is lower than wurtzite, against where it first appears in films: 33% off on 4 values (mark 25%). This missed our marks. It's 49% against 35 to 40% in AlScN, 37% against 58% in ZnMgO, and 19% against 30% in AlCrN."], "members": [{"member": "Y", "r²SCAN+rVV10": 352.9, "r²SCAN": 389.5, "PBEsol": 263.9, "LDA": 256.3, "HSE06": 344.3}, {"member": "La", "r²SCAN+rVV10": 420.4, "r²SCAN": 455.1, "PBEsol": 322.6, "LDA": 320.0, "HSE06": 410.6}, {"member": "Lu", "r²SCAN+rVV10": 339.5, "r²SCAN": 377.0, "PBEsol": 253.6, "LDA": 244.4, "HSE06": 334.0}, {"member": "Gd", "r²SCAN+rVV10": 376.8, "r²SCAN": 413.3, "PBEsol": 285.4, "LDA": 278.9, "HSE06": 369.2}], "agreement": {"margin": 2.0, "all methods": {"on_each_member's_sign": {"agree": 4, "disagree": 0}, "on_each_pair's_order": {"agree": 6, "disagree": 0}}, "r²SCAN against r²SCAN+rVV10": {"on_each_member's_sign": {"agree": 4, "disagree": 0}, "on_each_pair's_order": {"agree": 6, "disagree": 0}, "mean_difference": 36.3, "mean_absolute_difference_as_percent_of_the_mean_size": 9.8, "mean_absolute_difference_in_changes_between_members_as_percent_of_their_mean_size": 3.2}, "PBEsol against r²SCAN+rVV10": {"on_each_member's_sign": {"agree": 4, "disagree": 0}, "on_each_pair's_order": {"agree": 6, "disagree": 0}, "mean_difference": -91.0, "mean_absolute_difference_as_percent_of_the_mean_size": 24.4, "mean_absolute_difference_in_changes_between_members_as_percent_of_their_mean_size": 14.3}, "LDA against r²SCAN+rVV10": {"on_each_member's_sign": {"agree": 4, "disagree": 0}, "on_each_pair's_order": {"agree": 6, "disagree": 0}, "mean_difference": -97.5, "mean_absolute_difference_as_percent_of_the_mean_size": 26.2, "mean_absolute_difference_in_changes_between_members_as_percent_of_their_mean_size": 6.5}, "HSE06 against r²SCAN+rVV10": {"on_each_member's_sign": {"agree": 4, "disagree": 0}, "on_each_pair's_order": {"agree": 6, "disagree": 0}, "mean_difference": -7.87, "mean_absolute_difference_as_percent_of_the_mean_size": 2.1, "mean_absolute_difference_in_changes_between_members_as_percent_of_their_mean_size": 5.2}}}, {"quantity": "the wurtzite phase's gap, in eV", "methods_and_checks": ["DFT, from structures that the learned potential PET-MAD proposed. Each semilocal functional has its own relaxations, and any other method is a single point on those of r²SCAN+rVV10. The gap counts a defect's level. The nearest checks against measurements follow. The HSE06 gap, against AlScN, AlBN, AlYN and ZnMgO films: 12% off on 13 values (mark 10%); the changes are 39% off; 7 of 8 go the right way. This missed our marks."], "members": [{"member": "Y", "r²SCAN+rVV10": 4.61, "r²SCAN": 4.62, "PBEsol": 3.89, "LDA": 4.14, "HSE06": 5.41}, {"member": "La", "r²SCAN+rVV10": 3.89, "r²SCAN": 3.91, "PBEsol": 3.21, "LDA": 3.37, "HSE06": 4.75}, {"member": "Lu", "r²SCAN+rVV10": 4.73, "r²SCAN": 4.74, "PBEsol": 3.99, "LDA": 4.28, "HSE06": 5.48}, {"member": "Gd", "r²SCAN+rVV10": 4.52, "r²SCAN": 4.53, "PBEsol": 3.8, "LDA": 4.05, "HSE06": 5.3}], "agreement": {"margin": 0.03, "all methods": {"on_each_member's_sign": {"agree": 4, "disagree": 0}, "on_each_pair's_order": {"agree": 6, "disagree": 0}}, "r²SCAN against r²SCAN+rVV10": {"on_each_member's_sign": {"agree": 4, "disagree": 0}, "on_each_pair's_order": {"agree": 6, "disagree": 0}, "mean_difference": 0.0125, "mean_absolute_difference_as_percent_of_the_mean_size": 0.3, "mean_absolute_difference_in_changes_between_members_as_percent_of_their_mean_size": 1.1}, "PBEsol against r²SCAN+rVV10": {"on_each_member's_sign": {"agree": 4, "disagree": 0}, "on_each_pair's_order": {"agree": 6, "disagree": 0}, "mean_difference": -0.715, "mean_absolute_difference_as_percent_of_the_mean_size": 16.1, "mean_absolute_difference_in_changes_between_members_as_percent_of_their_mean_size": 6.9}, "LDA against r²SCAN+rVV10": {"on_each_member's_sign": {"agree": 4, "disagree": 0}, "on_each_pair's_order": {"agree": 6, "disagree": 0}, "mean_difference": -0.478, "mean_absolute_difference_as_percent_of_the_mean_size": 10.8, "mean_absolute_difference_in_changes_between_members_as_percent_of_their_mean_size": 8.0}, "HSE06 against r²SCAN+rVV10": {"on_each_member's_sign": {"agree": 4, "disagree": 0}, "on_each_pair's_order": {"agree": 6, "disagree": 0}, "mean_difference": 0.797, "mean_absolute_difference_as_percent_of_the_mean_size": 18.0, "mean_absolute_difference_in_changes_between_members_as_percent_of_their_mean_size": 13.4}}}, {"quantity": "the barrier to uniform reversal by the layered hexagonal structure, in meV per formula unit", "methods_and_checks": ["DFT, from structures that the learned potential PET-MAD proposed. Each semilocal functional has its own relaxations, and any other method is a single point on those of r²SCAN+rVV10. A barrier is its top over the starting state, so it leaves out the larger climb from any lower structure on the way. Barriers have no measured values. The nearest checks against measurements follow, for r²SCAN+rVV10. The steepest slope of a uniform reversal's energy against its polarisation, in stress-free cells, against alloy films' coercive fields: 4.0 times as large on 9 values (mark 50%). This missed our marks. In clamped AlScN it's 6 times. Films switch by nuclei and moving walls. That slope's relative changes, against those of coercive fields: the changes are 39% off; 12 of 14 go the right way. This met our marks."], "members": [{"member": "Y", "r²SCAN+rVV10": 262.0, "r²SCAN": 270.4, "PBEsol": 225.9, "LDA": 226.2, "HSE06": 259.7}, {"member": "La", "r²SCAN+rVV10": 300.7, "r²SCAN": 306.6, "PBEsol": 262.8, "LDA": 267.1, "HSE06": 296.7}, {"member": "Lu", "r²SCAN+rVV10": 252.7, "r²SCAN": 261.5, "PBEsol": 218.7, "LDA": 217.8, "HSE06": 253.0}, {"member": "Gd", "r²SCAN+rVV10": 273.7, "r²SCAN": 281.9, "PBEsol": 236.4, "LDA": 237.3, "HSE06": 271.9}], "agreement": {"margin": 2.0, "all methods": {"on_each_member's_sign": {"agree": 4, "disagree": 0}, "on_each_pair's_order": {"agree": 6, "disagree": 0}}, "r²SCAN against r²SCAN+rVV10": {"on_each_member's_sign": {"agree": 4, "disagree": 0}, "on_each_pair's_order": {"agree": 6, "disagree": 0}, "mean_difference": 7.83, "mean_absolute_difference_as_percent_of_the_mean_size": 2.9, "mean_absolute_difference_in_changes_between_members_as_percent_of_their_mean_size": 5.7}, "PBEsol against r²SCAN+rVV10": {"on_each_member's_sign": {"agree": 4, "disagree": 0}, "on_each_pair's_order": {"agree": 6, "disagree": 0}, "mean_difference": -36.3, "mean_absolute_difference_as_percent_of_the_mean_size": 13.3, "mean_absolute_difference_in_changes_between_members_as_percent_of_their_mean_size": 8.3}, "LDA against r²SCAN+rVV10": {"on_each_member's_sign": {"agree": 4, "disagree": 0}, "on_each_pair's_order": {"agree": 6, "disagree": 0}, "mean_difference": -35.2, "mean_absolute_difference_as_percent_of_the_mean_size": 12.9, "mean_absolute_difference_in_changes_between_members_as_percent_of_their_mean_size": 6.0}, "HSE06 against r²SCAN+rVV10": {"on_each_member's_sign": {"agree": 4, "disagree": 0}, "on_each_pair's_order": {"agree": 6, "disagree": 0}, "mean_difference": -1.95, "mean_absolute_difference_as_percent_of_the_mean_size": 0.8, "mean_absolute_difference_in_changes_between_members_as_percent_of_their_mean_size": 8.6}}}, {"quantity": "the barrier on the lowest free path found, in meV per formula unit", "methods_and_checks": ["DFT, from structures that the learned potential PET-MAD proposed. Each semilocal functional has its own relaxations, and any other method is a single point on those of r²SCAN+rVV10. A barrier is its top over the starting state, so it leaves out the larger climb from any lower structure on the way. On a free path the rows of atoms needn't reverse in step, so its barrier depends on the cell's size. The main method is r²SCAN+rVV10. The other methods have only the saddle that is highest in the main one. Barriers have no measured values. The nearest checks against measurements follow, for r²SCAN+rVV10. The steepest slope of a uniform reversal's energy against its polarisation, in stress-free cells, against alloy films' coercive fields: 4.0 times as large on 9 values (mark 50%). This missed our marks. In clamped AlScN it's 6 times. Films switch by nuclei and moving walls. That slope's relative changes, against those of coercive fields: the changes are 39% off; 12 of 14 go the right way. This met our marks."], "members": [{"member": "Y", "r²SCAN+rVV10": 75.0, "r²SCAN": 71.3, "PBEsol": 75.7, "LDA": 79.2, "HSE06": 72.3}, {"member": "La", "r²SCAN+rVV10": 72.8, "r²SCAN": 68.5, "PBEsol": 72.6, "LDA": 76.5, "HSE06": 69.2}, {"member": "Lu", "r²SCAN+rVV10": 80.5, "r²SCAN": 76.7, "PBEsol": 80.8, "LDA": 84.6, "HSE06": 76.8}, {"member": "Gd", "r²SCAN+rVV10": 76.0, "r²SCAN": 72.0, "PBEsol": 76.6, "LDA": 80.4, "HSE06": 72.7}], "agreement": {"margin": 2.0, "all methods": {"on_each_member's_sign": {"agree": 4, "disagree": 0}, "on_each_pair's_order": {"agree": 5, "disagree": 0, "too_close_to_tell": 1}}, "r²SCAN against r²SCAN+rVV10": {"on_each_member's_sign": {"agree": 4, "disagree": 0}, "on_each_pair's_order": {"agree": 5, "disagree": 0, "too_close_to_tell": 1}, "mean_difference": -3.95, "mean_absolute_difference_as_percent_of_the_mean_size": 5.2, "mean_absolute_difference_in_changes_between_members_as_percent_of_their_mean_size": 8.3}, "PBEsol against r²SCAN+rVV10": {"on_each_member's_sign": {"agree": 4, "disagree": 0}, "on_each_pair's_order": {"agree": 5, "disagree": 0, "too_close_to_tell": 1}, "mean_difference": 0.35, "mean_absolute_difference_as_percent_of_the_mean_size": 0.6, "mean_absolute_difference_in_changes_between_members_as_percent_of_their_mean_size": 12.4}, "LDA against r²SCAN+rVV10": {"on_each_member's_sign": {"agree": 4, "disagree": 0}, "on_each_pair's_order": {"agree": 5, "disagree": 0, "too_close_to_tell": 1}, "mean_difference": 4.1, "mean_absolute_difference_as_percent_of_the_mean_size": 5.4, "mean_absolute_difference_in_changes_between_members_as_percent_of_their_mean_size": 9.1}, "HSE06 against r²SCAN+rVV10": {"on_each_member's_sign": {"agree": 4, "disagree": 0}, "on_each_pair's_order": {"agree": 5, "disagree": 0, "too_close_to_tell": 1}, "mean_difference": -3.32, "mean_absolute_difference_as_percent_of_the_mean_size": 4.4, "mean_absolute_difference_in_changes_between_members_as_percent_of_their_mean_size": 13.7}}}, {"quantity": "the polarisation that reverses by the layered hexagonal structure, in μC/cm²", "methods_and_checks": ["DFT, from structures that the learned potential PET-MAD proposed. Each semilocal functional has its own relaxations, and any other method is a single point on those of r²SCAN+rVV10. The nearest checks against measurements follow, for r²SCAN+rVV10. The polarisation, against the remanent one of AlScN, AlBN, AlYN, AlGdN, GaScN and ZnMgO films: 7% off on 15 values (mark 10%); the changes are 37% off; 6 of 6 go the right way. This met our marks."], "members": [{"member": "Y", "r²SCAN+rVV10": 134.2, "r²SCAN": 133.9, "PBEsol": 133.0, "LDA": 135.1}, {"member": "La", "r²SCAN+rVV10": 134.0, "r²SCAN": 133.8, "PBEsol": 133.0, "LDA": 135.1}, {"member": "Lu", "r²SCAN+rVV10": 134.6, "r²SCAN": 134.4, "PBEsol": 133.5, "LDA": 135.6}, {"member": "Gd", "r²SCAN+rVV10": 134.3, "r²SCAN": 134.0, "PBEsol": 133.2, "LDA": 135.3}], "agreement": {"margin": 0.3, "all methods": {"on_each_member's_sign": {"agree": 4, "disagree": 0}, "on_each_pair's_order": {"agree": 2, "disagree": 0, "too_close_to_tell": 4}}, "r²SCAN against r²SCAN+rVV10": {"on_each_member's_sign": {"agree": 4, "disagree": 0}, "on_each_pair's_order": {"agree": 2, "disagree": 0, "too_close_to_tell": 4}, "mean_difference": -0.25, "mean_absolute_difference_as_percent_of_the_mean_size": 0.2, "mean_absolute_difference_in_changes_between_members_as_percent_of_their_mean_size": 21.1}, "PBEsol against r²SCAN+rVV10": {"on_each_member's_sign": {"agree": 4, "disagree": 0}, "on_each_pair's_order": {"agree": 2, "disagree": 0, "too_close_to_tell": 4}, "mean_difference": -1.1, "mean_absolute_difference_as_percent_of_the_mean_size": 0.8, "mean_absolute_difference_in_changes_between_members_as_percent_of_their_mean_size": 31.6}, "LDA against r²SCAN+rVV10": {"on_each_member's_sign": {"agree": 4, "disagree": 0}, "on_each_pair's_order": {"agree": 2, "disagree": 0, "too_close_to_tell": 4}, "mean_difference": 1.0, "mean_absolute_difference_as_percent_of_the_mean_size": 0.7, "mean_absolute_difference_in_changes_between_members_as_percent_of_their_mean_size": 31.6}}}]}